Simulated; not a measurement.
{"formula": "Zr5Fe4Zn", "space_group": "P4/mmm", "property": "Bader charges", "method": {"name": "r²SCAN, with Bader's analysis of the density", "program": "our DFT code", "known_error": "In our tests on over 100 crystals, our DFT code's and VASP's mean charges of an element differed by 0.01 e in the median, and by about 0.3 e at most, in perchlorates, where our DFT code's match a calculation with all the electrons."}, "notes": ["A Bader charge is not an oxidation state: in a salt it's usually smaller, and in an alloy it also counts how the atoms share the space.", "Our own script averages the atoms' charges, and gives any maximum of the density on a bond between two like atoms of a non-metal or metalloid to those atoms.", "Electrons between the atoms, as in an electride, count as an atom's unless the density has a maximum there.", "The remaining notes are on the crystal's structure and ground state.", "r²SCAN puts the magnetic metals Cr, Fe and Co too low in energy beside many of their compounds, so one that has been made can seem unstable, most of all where that element is among its competing phases.", "r²SCAN can give a metal moments that are too large, or that the real one lacks, and can choose the wrong order."], "values": {"mean_charges_e": {"Zr": 1.22, "Fe": -1.26, "Zn": -1.07}, "mean_basin_volumes_Å3": {"Zr": 14.9, "Fe": 18.3, "Zn": 19.6}}, "structure": {"cell": {"a": 3.229, "c": 16.031}, "sites": [["Zr", "1a", 0, 0, 0], ["Zr", "2g", 0, 0, 0.1953], ["Zr", "2g", 0, 0, 0.3901], ["Fe", "2h", 0.5, 0.5, 0.0981], ["Fe", "2h", 0.5, 0.5, 0.296], ["Zn", "1d", 0.5, 0.5, 0.5]], "relaxed_in": "r²SCAN", "starting_structure": "a calculated one from the Alexandria database"}, "ground_state": {"method": "r²SCAN", "program": "our DFT code", "energy_above_hull_meV_per_atom": 95, "magnetic_order": "antiferromagnetic"}, "run_times": {"this_property": ["Our DFT code, r²SCAN single point with Bader charges (10 atoms, 484 k-points, spin-polarised): 2.9 min on 4 vCPUs (AMD EPYC)."]}}